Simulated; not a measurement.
{"formula": "HfTi2Ni2Pd2As4", "space_group": "Pm", "property": "electric field gradients and quadrupole couplings", "method": {"name": "r²SCAN", "program": "our DFT code", "known_error": "In our tests on 74 crystals, 83 quadrupole couplings of various elements lay typically 10% from the measured ones, and within 25% four times in five, though small ones can be far off."}, "notes": ["The gradients are for atoms at rest. Vzz is the tensor's principal value of largest size. A coupling is the size of eQVzz/h, for the isotope's tabulated quadrupole moment Q (Stone, IAEA, INDC(NDS)-0833, 2021). A site's number counts its element's sites in the structure's order.", "Spin–orbit coupling is left out, which can move the gradients at and beside Hf. In our tests it moved some heavy elements' by next to nothing, and Bi's in Bi₂Se₃ by over half."], "caution": "Some of these results are doubtful; see the notes after them.", "values": {"sites": {"Hf": {"Vzz_1e21_V_per_m2": -6.56, "asymmetry": 0.63, "isotope": "177Hf", "quadrupole_coupling_size_MHz": 535, "highest_NQR_line_MHz": 110}, "Ti1": {"Vzz_1e21_V_per_m2": -2.48, "asymmetry": 0.39, "isotope": "49Ti", "quadrupole_coupling_size_MHz": 14.8, "highest_NQR_line_MHz": 3.12}, "Ti2": {"Vzz_1e21_V_per_m2": 3.04, "asymmetry": 0.68, "isotope": "49Ti", "quadrupole_coupling_size_MHz": 18.1, "highest_NQR_line_MHz": 3.7}, "Ni1": {"Vzz_1e21_V_per_m2": -1.99, "asymmetry": 0.49, "isotope": "61Ni", "quadrupole_coupling_size_MHz": 7.81, "highest_NQR_line_MHz": 4.06}, "Ni2": {"Vzz_1e21_V_per_m2": 3.2, "asymmetry": 0.17, "isotope": "61Ni", "quadrupole_coupling_size_MHz": 12.5, "highest_NQR_line_MHz": 6.29}, "Pd1": {"Vzz_1e21_V_per_m2": null}, "Pd2": {"Vzz_1e21_V_per_m2": null}, "As1": {"Vzz_1e21_V_per_m2": 2.13, "asymmetry": 0.55, "Vzz_axis": "along a", "isotope": "75As", "quadrupole_coupling_size_MHz": 16.1, "highest_NQR_line_MHz": 8.42}, "As2": {"Vzz_1e21_V_per_m2": -11.0, "asymmetry": 0.81, "Vzz_axis": "towards a neighbouring Ti", "isotope": "75As", "quadrupole_coupling_size_MHz": 82.8, "highest_NQR_line_MHz": 45.7}, "As3": {"Vzz_1e21_V_per_m2": 10.2, "asymmetry": 0.27, "Vzz_axis": "towards a neighbouring Pd", "isotope": "75As", "quadrupole_coupling_size_MHz": 76.9, "highest_NQR_line_MHz": 38.9}, "As4": {"Vzz_1e21_V_per_m2": 6.52, "asymmetry": 0.11, "Vzz_axis": "towards a neighbouring Ni", "isotope": "75As", "quadrupole_coupling_size_MHz": 49.0, "highest_NQR_line_MHz": 24.6}}}, "structure": {"cell": {"a": 6.409, "b": 3.765, "c": 7.303, "beta": 90.23}, "sites": [["Hf", "1a", 0, 0, 0], ["Ti", "1a", 0.4931, 0, 0.8696], ["Ti", "1b", 0.925, 0.5, 0.3863], ["Ni", "1a", 0.0821, 0, 0.6361], ["Ni", "1b", 0.8431, 0.5, 0.747], ["Pd", "1a", 0.6028, 0, 0.2645], ["Pd", "1b", 0.3047, 0.5, 0.1275], ["As", "1a", 0.2018, 0, 0.3377], ["As", "1a", 0.7062, 0, 0.5857], ["As", "1b", 0.2252, 0.5, 0.781], ["As", "1b", 0.7078, 0.5, 0.0527]], "relaxed_in": "r²SCAN", "starting_structure": "a calculated one from the Open Quantum Materials Database"}, "ground_state": {"method": "r²SCAN", "program": "our DFT code", "energy_above_hull_meV_per_atom": 16, "magnetic_order": "none"}, "notes_on_the_results": {"notes": ["In 10²¹ V/m², Vzz comes out as −3.63 (asymmetry 0.57) at Pd1 and +1.36 (asymmetry 0.67) at Pd2. That isn't given as a value, since it's what is left of large parts that cancel, on which our codes have disagreed.", "By Löwdin's projections, As2's p orbital along the axis of Vzz holds 1.35 electrons, and the two across it 1.25 each on average; As3's p orbital along the axis of Vzz holds 1.22 electrons, and the two across it 1.32 each on average; As4's p orbital along the axis of Vzz holds 1.29 electrons, and the two across it 1.32 each on average. These counts move charge from anions to cations, so they compare only between sites with like neighbours, and to about 0.03 electron. In our tests an imbalance of under 0.2 electron followed the gradient poorly.", "The gradient at Ni1 and Ni2 is less sure than the known error says. In our repeats of gradients over 0.3 × 10²¹ V/m² that passed our other checks, our DFT code's and VASP's sizes differed by over a quarter at 17 of 48 sites of Ni and 12 of 44 of Ir, against 4% of all others.", "At Hf, Ti1, Ti2, Ni1 and Ni2, a coarser mesh of k-points may change the gradient by up to a quarter, or by 0.04 × 10²¹ V/m² where it is small.", "Where the asymmetry is near 1, Vzz's sign and axis say little."]}, "run_times": {"this_property": ["Our DFT code, r²SCAN single point with electric field gradients, 2 runs (11 atoms): 28 s (500 k-points) and 55 s (1,008 k-points) on 16 vCPUs (AMD EPYC).", "Our DFT code, r²SCAN single point (11 atoms, 500 k-points): 38 s on 16 vCPUs (AMD EPYC).", "Together these used 32 vCPU-minutes."]}}